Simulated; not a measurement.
{"series": "HF* → F* + H* on Al₃Ta(110)", "what_changes": "the layer that covers the face", "about": "These values are gathered from the members' own records, and the series may have further members that aren't given here. A pair of members is compared in the methods that have both. The methods disagree on it if two put it in opposite orders, each by more than any stated margin, and it's otherwise too close to tell if one is within that margin. Signs are counted likewise. A percentage is null where the mean size is within the margin. Agreement between methods doesn't show that they're right.", "quantities": [{"quantity": "the top above the free molecule, in eV", "methods_and_checks": ["Plane-wave PAW DFT. rev-vdW-DF2 made the structures and vibrations, from starts that learned potentials proposed, and r²SCAN+rVV10, optB88-vdW and RPBE are single points on those structures. optB88-vdW is close kin to rev-vdW-DF2, so their agreement shows little. RPBE has no dispersion, so it binds large fragments too weakly, to the slab and to each other. A star marks what is adsorbed. Energies are electronic, with no zero-point energy unless they say so. PET-MAD ran with D3 dispersion. A covered cell keeps its whole layer, and no barrier to getting through that is counted. Against 15 barriers of small molecules on Ru, Rh, Ir and NiAl, derived from measurements (three are those of functionals that match molecular beams, one of them RPBE), the mean absolute error was 0.41 eV (46% of the mean size) in rev-vdW-DF2, 0.50 (55%) in r²SCAN+rVV10, 0.35 (39%) in optB88-vdW and 0.16 (18%) in RPBE. On average rev-vdW-DF2 put the 7 from the gas 0.56 eV (77%) too low, the 5 splittings on the surface 0.29 eV (31%) too low and the 3 recombinations 0.28 eV (22%) too high. In rev-vdW-DF2, 29 differences between them of over 0.2 eV (0.87 on average) were 58% off, and 86% had the right sign. So rev-vdW-DF2 missed our pass mark (0.2 eV and 25%, with differences under 50% off and 85% right in sign). RPBE met it. Trends between faces are barely tested. No measured case had a halogen, a precursor or a large ligand, or was on Mo or a silicide. That check is of clean faces. Among spectators only two values were checked, water's binding among O on Ru and CO's barrier to burning among O on Rh (with 0.44 of a layer, against the measured 0.5), and the mean absolute error was 0.18 eV (20% of the mean size) in rev-vdW-DF2, 0.33 (37%) in r²SCAN+rVV10, 0.18 (21%) in optB88-vdW and 0.27 (30%) in RPBE. These are too few for a pass."], "members": [{"member": "none", "rev-vdW-DF2": -0.19, "r²SCAN+rVV10": -0.23, "optB88-vdW": -0.19, "RPBE": 0.09}, {"member": "F*, 24 in the cell, or 17.2 a nm²", "note": "Its own record lists doubts. ", "r²SCAN+rVV10": 0.6, "optB88-vdW": 0.57, "RPBE": 1.41}]}]}